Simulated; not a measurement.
{"formula": "Rb2CeSc2S6", "space_group": "C2/m", "property": "Bader charges", "method": {"name": "r²SCAN+rVV10, with Bader's analysis of the density", "program": "our DFT code", "known_error": "In our tests on over 100 crystals, our DFT code's and VASP's mean charges of an element differed by 0.01 e in the median, and by about 0.3 e at most, in perchlorates, where our DFT code's match a calculation with all the electrons."}, "notes": ["A Bader charge is not an oxidation state: in a salt it's usually smaller, and in an alloy it also counts how the atoms share the space.", "Our own script averages the atoms' charges, and gives any maximum of the density on a bond between two like atoms of a non-metal or metalloid to those atoms.", "The remaining notes are on the crystal's structure and ground state.", "r²SCAN leaves the 4f electron of trivalent Ce at the Fermi level, which can make an insulator a metal. A partly filled 4f shell has several states in r²SCAN, and a calculation can end in one that is up to 0.1 eV per atom above the lowest.", "The gap in r²SCAN+rVV10 is typically 20 to 30% too narrow, by our tests."], "caution": "The crystal's structure or ground state is in some doubt; see the notes after the results.", "values": {"mean_charges_e": {"Rb": 0.82, "Ce": 1.96, "Sc": 1.88, "S": -1.23}, "mean_basin_volumes_Å3": {"Rb": 28.0, "Ce": 18.1, "Sc": 10.3, "S": 32.1}}, "structure": {"cell": {"a": 6.66, "b": 11.619, "c": 8.043, "beta": 105.92}, "sites": [["Rb", "4g", 0, 0.1653, 0], ["Ce", "2c", 0, 0, 0.5], ["Sc", "4h", 0, 0.3332, 0.5], ["S", "4i", 0.2857, 0, 0.3156], ["S", "8j", 0.2328, 0.173, 0.6835]], "relaxed_in": "r²SCAN+rVV10", "starting_structure": "a calculated one from the Alexandria database"}, "ground_state": {"method": "r²SCAN+rVV10", "program": "our DFT code", "energy_above_hull_meV_per_atom": 19, "magnetic_order": "none"}, "notes_on_the_results": {"notes": ["The basins leave out 4% of the cell, where the density is under 0.001 electrons per bohr³.", "The remaining notes are on the crystal's structure and ground state.", "Its Ce comes out tetravalent, with no moment, which is doubtful in a compound without N, O, F or Cl: in our tests Ce was trivalent in all 30 such compounds that had a gap and a measured structure, though most of their formulas ask for that. So the real crystal, if it exists, may have moments on Ce, and then a narrower gap or none, whatever the method's usual error."]}, "run_times": {"this_property": ["Our DFT code, r²SCAN+rVV10 single point with Bader charges (11 atoms, 180 k-points): 29 s on 16 vCPUs (Intel Xeon)."]}}